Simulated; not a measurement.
{"formula": "La4Au3Sn", "space_group": "Pmm2", "property": "Mössbauer parameters", "of": {"nucleus": "197Au"}, "method": {"name": "r²SCAN", "program": "dft", "known_error": "Those of linear gold(I) were 11 to 38% too small, and those of square-planar gold(III) up to 1.9 mm/s off, most of all where the measured one is near zero. These runs use the DFT code's usual PAW data, as the ground state did."}, "notes": ["The hyperfine field rests on the calculated magnetic order, leaves out its orbital and dipolar parts, which can be as large, and isn't given as a value. It has hardly been tested at this nucleus, and may be several times off.", "Spin–orbit coupling is left out, which can move the gradients at and beside Au and Sn. In our tests it moved some heavy elements' by next to nothing, and Bi's in Bi₂Se₃ by over half.", "The gradients are those of the magnetic state, whose order, uneven filling of the orbitals or slight distortion can give a site a gradient or an asymmetry that the structure's symmetry forbids.", "Where the asymmetry is near 1, the signs and Vzz's axis say little.", "The line was fitted to shifts from −1.47 to +2.45 mm/s, so one outside that range may be further off."], "caution": "The crystal's structure or ground state is in some doubt; see the notes after the results.", "structure": {"cell": {"a": 4.24, "b": 4.735, "c": 11.578}, "sites": [["La", "1a", 0, 0, 0], ["La", "1b", 0, 0.5, 0.2857], ["La", "1c", 0.5, 0, 0.5083], ["La", "1d", 0.5, 0.5, 0.7718], ["Au", "1a", 0, 0, 0.7259], ["Au", "1b", 0, 0.5, 0.5579], ["Au", "1c", 0.5, 0, 0.2341], ["Sn", "1d", 0.5, 0.5, 0.0625]], "relaxed_in": "r²SCAN", "starting_structure": "a calculated one from the Alexandria database"}, "values": {"sites": {"Au1": {"isomer_shift_mm_per_s": null, "quadrupole_splitting_mm_per_s": 1.6, "Vzz_1e21_V_per_m2": 14.8, "asymmetry": 0.32, "Vzz_axis": "along a", "contact_hyperfine_field_T": null}, "Au2": {"isomer_shift_mm_per_s": null, "quadrupole_splitting_mm_per_s": 1.37, "Vzz_1e21_V_per_m2": 11.2, "asymmetry": 1.0, "contact_hyperfine_field_T": null}, "Au3": {"isomer_shift_mm_per_s": null, "quadrupole_splitting_mm_per_s": 1.69, "Vzz_1e21_V_per_m2": 15.4, "asymmetry": 0.43, "Vzz_axis": "along a", "contact_hyperfine_field_T": null}}}, "ground_state": {"method": "r²SCAN", "program": "dft", "energy_above_hull_meV_per_atom": 45, "magnetic_order": "ferromagnetic", "kind_of_order_is_decided_in_this_method": false}, "notes_on_the_results": {"notes": ["The parameters are for atoms at rest. Velocities are for the γ ray of 77.3 keV. The splitting has the sign of eQVzz, for the ground level's tabulated quadrupole moment Q of +547 mb (Stone, IAEA, INDC(NDS)-0833, 2021). A site's number counts its element's sites in the structure's order.", "At Au1 the isomer shift comes out as +6.84 mm/s.", "At Au1 the calculation gives a contact hyperfine field of −4.4 T, counted as positive along the crystal's net spin moment.", "At Au2 the isomer shift comes out as +6.85 mm/s.", "At Au2 the asymmetry is so near 1 that the quadrupole splitting and Vzz have no sign.", "At Au2 the calculation gives a contact hyperfine field of −2.6 T, counted as positive along the crystal's net spin moment.", "At Au3 the isomer shift comes out as +6.50 mm/s.", "At Au3 the calculation gives a contact hyperfine field of −1.6 T, counted as positive along the crystal's net spin moment.", "By Löwdin's projections in the DFT code, Au1's d orbitals hold 9.58 electrons, and dxy + dx²−y² − (dxz + dyz)/2 − dz² is −0.01, with z along the axis of Vzz; Au2's d orbitals hold 9.57 electrons, and dxy + dx²−y² − (dxz + dyz)/2 − dz² is 0.00, with z along the axis of Vzz; Au3's d orbitals hold 9.57 electrons, and dxy + dx²−y² − (dxz + dyz)/2 − dz² is −0.02, with z along the axis of Vzz. These counts move charge from anions to cations, so they compare only between sites with like neighbours, and to about 0.03 electron. A positive imbalance makes Vzz more positive, but uneven p orbitals, which aren't counted, often outweigh it.", "The isomer shift is against a source in Pt, from the density at the nucleus by a straight line that is fitted to the measured shifts of 12 sites. It misses those by nearly a fifth of their range, so the shift isn't given as a value.", "The remaining notes are on the crystal's structure and ground state.", "The magnetic order is undecided, since the lowest states are too close to rank with confidence. DFT often gives a metal weak moments that the real one lacks, so this one's may not be real."]}, "run_times": {"this_property": ["r²SCAN single point with electric field gradients (8 atoms, 1,680 k-points, spin-polarised): 6.7 min on 16 vCPUs (Intel Xeon).", "r²SCAN single point with electric field gradients on a coarser k-mesh as a check (8 atoms, 792 k-points, spin-polarised): 2.3 min on 16 vCPUs (Intel Xeon).", "r²SCAN single point (8 atoms, 378 k-points, spin-polarised): 2.1 min on 16 vCPUs (AMD EPYC).", "Together these used 3.0 vCPU-hours."]}}